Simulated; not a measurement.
{"material": "Pm-3m ScAl₃(100) on Fm-3m NbN(100)", "family": "joints between two conductors", "design": {"substrate": "NbN", "film": "ScAl3", "fit": 1}, "method": "One abrupt interface between two stoichiometric slabs in vacuum, at 0 K, with the film strained to the substrate. Indices are on the axes of each space group's standard setting. Each crystal was relaxed beforehand in r²SCAN+rVV10 in VASP. The learned potential PET-MAD ranked its faces and endings, and with D3 chose the arrangement, and but for magnetic metals and some other magnets set the film's thinning and inner displacements and each slab's far face, which DFT holds as they are. r²SCAN+rVV10 in our DFT code (PAW, 480 eV, dipole correction) relaxed up to 6 Å on each side of the interface, and the same atoms of each slab alone, for up to three pairs of endings. The values are those of the pair with the highest work of separation less the cost of its two cuts, which is the potential's less what the bare slabs gain in DFT.", "check_against_measurements": {"summary": "The works were compared with published values for 30 pairs. The 6 pairs of solid elements, whose values rest on estimated surface energies, were 0.27 J/m² off (root mean square), but the 24 of a metal on a carbide, nitride or boride, mostly measured as liquid drops and then raised by 28% (the median by which the solid metals' calculated surface energies exceed their liquids' measured surface tensions), were 1.3 J/m² too high on average, and their differences hardly beat predicting none (1.15 against 1.26 J/m²). The work functions of 41 faces, nearly all of elements, were 0.31 eV off, and 0.11 eV too low on average. Works between other compounds, and the distance, are unchecked. About a fifth of the library was added after this comparison: most of its magnets, ordered alloys and semimetals, every crystal of over 24 atoms, and those with Pr, Nd or a noble gas.", "properties": {"work of separation": {"bar": "missed, with an error in a change of 1.18 J/m², against a bar of 0.45 and 1.44 for predicting no change", "least_change_taken_as_resolved": "1.45 J/m²"}, "contact potential": {"bar": "missed, with an error in a change of 0.41 eV, against a bar of 0.30 and 0.82 for predicting no change", "least_change_taken_as_resolved": "0.45 eV"}}}, "warnings": ["Nothing tests how far the two crystals would react in time, or whether this interface could be grown. Other faces, endings or oxygen contents can give very different values."], "substrate": {"formula": "NbN", "space_group": "Fm-3m", "lattice_lengths_A": [4.404, 4.404, 4.404], "face": "(100)", "cells_in_the_ending": 1, "outer_planes_before_relaxing": "NbN, NbN at 2.2 Å", "on_the_relaxed_bare_face": "each element's outermost atom lies at a depth of 0.0 Å for N and 0.4 Å for Nb", "bare_work_function_eV": 3.25}, "film": {"formula": "ScAl3", "space_group": "Pm-3m", "lattice_lengths_A": [4.079, 4.079, 4.079], "face": "(100)", "cells_in_the_ending": 1, "outer_planes_before_relaxing": "ScAl, Al₂ at 2.0 Å", "on_the_relaxed_bare_face": "each element's outermost atom lies at a depth of 0.0 Å for Sc and 0.1 Å for Al", "note": "The lattice lengths are the unstrained crystal's, and the bare levels the strained film's.", "bare_work_function_eV": 3.83}, "fit": "5 cells of ScAl₃(100) on 9 of NbN(100), with [02-1] along [011], in 87.3 Å² and 168 atoms; the film is strained by +2.4% and +2.4% in the plane and −1.4% along its normal", "values": {"work_of_separation_J_per_m2": 1.92, "shortest_distance_across_A": 2.19, "contact_potential_eV": 0.58}, "standard_errors": {}, "definitions": {"work_of_separation_J_per_m2": "The energy to part the interface into two relaxed slabs, with the film still strained.", "shortest_distance_across_A": "The shortest distance between an atom of the substrate and one of the film.", "contact_potential_eV": "The film's work function less the substrate's, on the bare faces that join."}, "search": ["the learned potential PET-MAD, with D3's dispersion, relaxed 32 placings of 2 pairs of endings, and has a work of separation of 1.97 J/m² for this one", "NbN ends, before relaxing and in one cell of its face, in NbN, NbN at 2.2 Å", "ScAl₃ ends, before relaxing and in one cell of its face, in ScAl, Al₂ at 2.0 Å"], "other_endings": ["in the same DFT with ScAl₃ ending in Al₂, ScAl at 2.0 Å, which ranks 0.12 J/m² behind: contact potential +1.26 eV and work of separation 1.81 J/m², with a bare work function of 4.51 eV for ScAl₃ and Al–N nearest across (its joined cell's furthest atom, of Al, moved 0.75 Å)"], "bonding": "shortest distance across 2.19 Å (Sc–N, the film's atom first); contacts within 1.17 times their covalent radii and 0.7 Å of both atoms' shortest: Sc–N 5.7 per nm² at 2.19–2.27 Å, Al–N 2.3 per nm² at 2.21–2.23 Å, Al–Nb 6.9 per nm² at 2.84–2.97 Å, Sc–Nb 4.6 per nm² at 2.86–2.88 Å", "structure": {"cell_A": [[9.343, 0.0, 0.0], [0.0, 9.343, 0.0], [0.0, 0.0, 38.4]], "symbols": "Nb N Nb N Nb N Nb N Nb N Nb N Nb N Nb N Nb N Nb N Nb N Nb N Nb N Nb N Nb N Nb N Nb N Nb N Nb N Nb N Nb N Nb N Nb N Nb N Nb N Nb N Nb N Nb N Nb N Nb N Nb N Nb N Nb N Nb N Nb N Nb N Nb N Nb N Nb N Nb N Nb N Nb N Nb N Nb N Nb N Nb N Nb N Nb N Nb N Nb N Nb N Nb N Nb N Nb N Al Al Sc Al Al Al Sc Al Al Al Sc Al Al Al Sc Al Al Al Sc Al Al Al Sc Al Al Al Sc Al Al Al Sc Al Al Al Sc Al Al Al Sc Al Al Al Sc Al Al Al Sc Al Al Al Sc Al Al Al Sc Al Al Al Sc Al", "substrate_atoms": 108, "positions_from_the_learned_potential_A": [[1.56, 1.56, 7.69], [0.01, 0.0, 7.42], [0.0, 0.0, 9.62], [1.56, 1.56, 9.8], [1.56, 1.56, 11.97], [0.0, -0.0, 11.97], [0.27, 0.0, 14.07], [1.86, 1.52, 14.23], [1.77, 1.57, 16.49], [0.24, 0.01, 16.28], [0.19, 9.03, 18.48], [1.65, 1.36, 18.63], [1.56, 4.67, 7.69], [0.01, 3.12, 7.42], [0.0, 3.12, 9.62], [1.56, 4.67, 9.8], [1.56, 4.67, 11.97], [0.0, 3.11, 11.97], [0.14, 2.92, 14.07], [1.68, 4.47, 14.27], [1.71, 4.52, 16.53], [0.11, 2.99, 16.28], [0.18, 3.03, 18.52], [1.78, 4.68, 18.81], [1.56, 7.79, 7.69], [0.01, 6.23, 7.42], [0.0, 6.23, 9.62], [1.56, 7.79, 9.8], [1.56, 7.79, 11.97], [0.0, 6.23, 11.97], [0.31, 6.18, 14.07], [1.83, 7.77, 14.23], [1.73, 7.74, 16.49], [0.23, 6.15, 16.28], [0.22, 6.13, 18.51], [1.88, 7.59, 18.64], [4.68, 1.56, 7.69], [3.12, 0.0, 7.42], [3.12, 0.0, 9.62], [4.67, 1.56, 9.8], [4.67, 1.56, 11.97], [3.11, -0.0, 11.97], [3.42, 9.29, 14.08], [4.95, 1.52, 14.23], [4.93, 1.49, 16.5], [3.33, 9.3, 16.41], [3.33, 9.26, 18.78], [4.75, 1.61, 18.65], [4.68, 4.67, 7.69], [3.12, 3.12, 7.42], [3.12, 3.12, 9.62], [4.67, 4.67, 9.8], [4.67, 4.67, 11.97], [3.11, 3.11, 11.97], [3.4, 3.11, 14.06], [4.97, 4.65, 14.26], [4.89, 4.67, 16.52], [3.4, 3.07, 16.28], [3.07, 3.05, 18.49], [4.86, 4.52, 18.8], [4.68, 7.79, 7.69], [3.12, 6.23, 7.42], [3.12, 6.23, 9.62], [4.67, 7.79, 9.8], [4.67, 7.79, 11.97], [3.11, 6.23, 11.97], [3.24, 6.04, 14.07], [4.79, 7.59, 14.24], [4.81, 7.64, 16.5], [3.21, 6.11, 16.28], [3.56, 6.14, 18.48], [5.0, 7.82, 18.64], [7.79, 1.56, 7.69], [6.24, 0.0, 7.42], [6.23, 0.0, 9.62], [7.79, 1.56, 9.8], [7.79, 1.56, 11.97], [6.23, -0.0, 11.97], [6.36, 9.15, 14.07], [7.9, 1.37, 14.27], [7.9, 1.44, 16.53], [6.37, 9.17, 16.28], [6.44, 0.16, 18.49], [8.07, 1.46, 18.81], [7.79, 4.67, 7.69], [6.24, 3.12, 7.42], [6.23, 3.12, 9.62], [7.79, 4.67, 9.8], [7.79, 4.67, 11.97], [6.23, 3.11, 11.97], [6.52, 3.06, 14.06], [8.06, 4.64, 14.25], [8.0, 4.62, 16.53], [6.44, 3.09, 16.28], [6.42, 3.08, 18.52], [8.0, 4.59, 18.73], [7.79, 7.79, 7.69], [6.24, 6.23, 7.42], [6.23, 6.23, 9.62], [7.79, 7.79, 9.8], [7.79, 7.79, 11.97], [6.23, 6.23, 11.97], [6.51, 6.23, 14.07], [8.09, 7.75, 14.26], [8.04, 7.75, 16.53], [6.48, 6.2, 16.29], [6.47, 6.17, 18.52], [7.91, 7.73, 18.81], [5.19, 0.85, 30.98], [2.39, 1.79, 30.98], [4.26, 2.72, 28.93], [3.32, 9.26, 28.99], [5.19, 0.85, 26.93], [2.39, 1.79, 26.93], [4.29, 2.73, 24.95], [3.32, 9.26, 24.86], [5.35, 0.8, 22.99], [2.43, 1.95, 22.99], [4.52, 2.28, 20.82], [3.32, 9.26, 21.51], [7.06, 6.46, 30.98], [4.26, 7.39, 30.98], [6.12, 8.32, 28.93], [5.19, 5.52, 28.99], [7.06, 6.45, 26.93], [4.26, 7.39, 26.93], [6.13, 8.29, 24.95], [5.19, 5.49, 24.92], [7.02, 6.47, 22.88], [4.21, 7.23, 22.99], [5.68, 8.05, 20.81], [5.01, 5.22, 20.79], [1.46, 8.32, 30.98], [7.99, 9.26, 30.98], [0.52, 0.85, 28.93], [8.93, 7.39, 28.99], [1.45, 8.32, 26.93], [7.99, 9.26, 26.93], [0.51, 0.88, 24.95], [8.89, 7.39, 24.92], [1.29, 8.37, 22.99], [7.99, 9.26, 22.83], [0.97, 1.13, 20.81], [8.62, 7.57, 20.79], [3.32, 4.59, 30.98], [0.52, 5.52, 30.98], [2.39, 6.45, 28.93], [1.45, 3.65, 28.99], [3.32, 4.58, 26.93], [0.52, 5.52, 26.93], [2.36, 6.45, 24.95], [1.46, 3.69, 24.92], [3.32, 4.59, 22.83], [0.54, 5.57, 22.88], [2.11, 6.9, 20.81], [1.63, 3.95, 20.8], [8.93, 2.72, 30.98], [6.12, 3.66, 30.98], [7.99, 4.59, 28.93], [7.06, 1.78, 28.99], [8.93, 2.72, 26.93], [6.13, 3.66, 26.93], [7.99, 4.59, 24.87], [7.09, 1.78, 24.92], [8.97, 2.7, 22.87], [6.11, 3.61, 22.88], [7.99, 4.59, 20.91], [7.36, 1.61, 20.79]], "relaxed_positions_A": [[1.56, 1.56, 7.69], [0.01, 0.0, 7.42], [0.0, 0.0, 9.62], [1.56, 1.56, 9.8], [1.56, 1.56, 11.97], [0.0, 0.0, 11.97], [-0.1, 0.02, 14.09], [1.58, 1.49, 14.24], [1.63, 1.59, 16.51], [0.01, 0.1, 16.3], [0.09, 9.06, 18.48], [1.39, 1.44, 18.72], [1.56, 4.67, 7.69], [0.01, 3.12, 7.42], [0.0, 3.12, 9.62], [1.56, 4.67, 9.8], [1.56, 4.67, 11.97], [0.0, 3.11, 11.97], [0.2, 3.23, 14.09], [1.69, 4.84, 14.3], [1.6, 4.71, 16.54], [0.03, 3.15, 16.33], [-0.03, 3.13, 18.52], [1.64, 4.76, 18.83], [1.56, 7.79, 7.69], [0.01, 6.23, 7.42], [0.0, 6.23, 9.62], [1.56, 7.79, 9.8], [1.56, 7.79, 11.97], [0.0, 6.23, 11.97], [0.04, 6.13, 14.07], [1.53, 7.78, 14.23], [1.53, 7.86, 16.49], [0.02, 6.25, 16.34], [0.06, 6.12, 18.53], [1.72, 7.63, 18.7], [4.68, 1.56, 7.69], [3.12, 0.0, 7.42], [3.12, 0.0, 9.62], [4.67, 1.56, 9.8], [4.67, 1.56, 11.97], [3.11, 0.0, 11.97], [3.13, 9.27, 14.09], [4.61, 1.57, 14.22], [4.73, 1.53, 16.48], [3.14, 9.36, 16.37], [3.11, 9.38, 18.69], [4.59, 1.76, 18.69], [4.68, 4.67, 7.69], [3.12, 3.12, 7.42], [3.12, 3.12, 9.62], [4.67, 4.67, 9.8], [4.67, 4.67, 11.97], [3.11, 3.11, 11.97], [2.98, 3.17, 14.09], [4.69, 4.59, 14.21], [4.69, 4.69, 16.46], [3.2, 3.14, 16.31], [2.85, 3.07, 18.5], [4.67, 4.66, 18.75], [4.68, 7.79, 7.69], [3.12, 6.23, 7.42], [3.12, 6.23, 9.62], [4.67, 7.79, 9.8], [4.67, 7.79, 11.97], [3.11, 6.23, 11.97], [3.31, 6.35, 14.09], [4.8, 7.97, 14.26], [4.68, 7.8, 16.5], [3.09, 6.27, 16.29], [3.44, 6.29, 18.46], [4.87, 7.94, 18.68], [7.79, 1.56, 7.69], [6.24, 0.0, 7.42], [6.23, 0.0, 9.62], [7.79, 1.56, 9.8], [7.79, 1.56, 11.97], [6.23, 0.0, 11.97], [6.38, 9.52, 14.08], [7.97, 1.69, 14.27], [7.81, 1.58, 16.5], [6.28, 9.31, 16.28], [6.19, 0.32, 18.46], [7.84, 1.58, 18.75], [7.79, 4.67, 7.69], [6.24, 3.12, 7.42], [6.23, 3.12, 9.62], [7.79, 4.67, 9.8], [7.79, 4.67, 11.97], [6.23, 3.11, 11.97], [6.29, 2.98, 14.08], [7.77, 4.67, 14.23], [7.79, 4.7, 16.5], [6.25, 3.13, 16.33], [6.22, 3.3, 18.51], [7.83, 4.68, 18.83], [7.79, 7.79, 7.69], [6.24, 6.23, 7.42], [6.23, 6.23, 9.62], [7.79, 7.79, 9.8], [7.79, 7.79, 11.97], [6.23, 6.23, 11.97], [6.07, 6.28, 14.1], [7.78, 7.74, 14.22], [7.82, 7.8, 16.46], [6.26, 6.26, 16.31], [6.37, 6.26, 18.5], [7.77, 7.83, 18.73], [5.03, 0.94, 31.14], [2.23, 1.88, 31.14], [4.1, 2.81, 29.09], [3.16, 9.35, 29.15], [5.03, 0.94, 27.09], [2.23, 1.88, 27.09], [4.12, 2.81, 25.09], [3.17, 9.35, 25.02], [5.15, 0.9, 23.08], [2.27, 1.99, 23.08], [4.35, 2.39, 20.85], [3.16, 9.34, 21.53], [6.9, 6.55, 31.14], [4.1, 7.49, 31.14], [5.97, 8.42, 29.09], [5.03, 5.62, 29.15], [6.9, 6.55, 27.09], [4.1, 7.49, 27.09], [5.97, 8.4, 25.09], [5.03, 5.59, 25.05], [6.85, 6.59, 22.98], [4.06, 7.36, 23.07], [5.56, 8.17, 20.82], [4.84, 5.39, 20.89], [1.3, 8.42, 31.14], [7.83, 9.36, 31.14], [0.36, 0.94, 29.09], [8.77, 7.48, 29.15], [1.3, 8.42, 27.09], [7.84, 9.36, 27.09], [0.36, 0.96, 25.09], [8.75, 7.49, 25.04], [1.18, 8.45, 23.08], [7.83, 9.36, 22.96], [0.76, 1.18, 20.87], [8.55, 7.69, 20.91], [3.17, 4.68, 31.14], [0.36, 5.62, 31.14], [2.23, 6.55, 29.09], [1.29, 3.75, 29.15], [3.16, 4.68, 27.09], [0.36, 5.62, 27.09], [2.21, 6.55, 25.09], [1.3, 3.77, 25.04], [3.17, 4.68, 22.96], [0.39, 5.66, 22.98], [1.98, 6.93, 20.84], [1.49, 3.96, 20.91], [8.77, 2.81, 31.14], [5.97, 3.75, 31.14], [7.83, 4.68, 29.09], [6.9, 1.88, 29.15], [8.77, 2.81, 27.09], [5.97, 3.75, 27.09], [7.84, 4.68, 24.98], [6.92, 1.87, 25.05], [8.81, 2.78, 22.98], [5.93, 3.69, 22.98], [7.83, 4.69, 21.02], [7.14, 1.66, 20.84]], "largest_force_eV_per_A": 0.071}, "run_times": ["structure search with the learned potential PET-MAD and D3 (168 atoms): 256 s on 16 vCPUs (Intel Xeon).", "r²SCAN+rVV10 relaxation of a slab in our DFT code, 7 runs (60 to 168 atoms): 20 to 771 s each on 16 vCPUs (AMD EPYC, Intel Xeon).", "r²SCAN+rVV10 single point of a slab in our DFT code, 5 runs (60 to 168 atoms): 15 to 253 s each on 16 vCPUs (AMD EPYC)."]}